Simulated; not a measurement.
{"formula": "Zn5Co19O32", "space_group": "R3m", "property": "magnetic ground state among collinear orders", "method": {"name": "r²SCAN+U (U = 2.3 eV on Co)", "program": "dft", "known_error": "On oxides and halides with a U in our tests, it told rightly whether a magnet has a net moment or is an antiferromagnet in 158 of 184, missed measured ordered moments by 0.3 μB on average, and gave an order to 10 of 11 that really have none. Its competing phases and elements may have used any of our builds. Put on one zero, their energies agreed within 0.13 meV per atom in nine of ten, but about one magnetic run in fifty ended in another state."}, "notes": ["The moments are spins alone, and a site's is that within a sphere whose radius is about 0.4 of its atom's shortest bond.", "A label such as Co2 counts that element's sites, in the structure's order.", "In our tests on oxides, the gap in r²SCAN with a U missed measured ones by 0.5 eV on average, and was about as often too wide as too narrow."], "caution": "Some of these results are doubtful; see the notes after them.", "values": {"magnetic_order": "antiferromagnetic", "kind_of_order_is_decided_in_this_method": true, "net_moment_μB_per_formula_unit": 0.0, "site_moments_μB": {"Co2": [2.45, -2.45], "Co5": [2.45, -2.45], "Co6": [2.45, -2.45], "O3": [0.04, -0.04], "O6": [0.04, -0.04], "O7": [0.03, -0.03], "O10": [0.04, -0.04], "O13": [0.04, -0.04], "O14": [0.04, -0.04]}, "list_of_orders": [{"order": "the ground state's order (spins opposed in all of the Co5–Co6 pairs at 3.51 Å, 2/3 of the Co2–Co2 pairs at 5.71 Å, 1/3 of the Co2–Co5 pairs at 6.69 Å and 1/3 of the Co2–Co6 pairs at 9.88 Å)", "energy_meV_per_magnetic_atom": -5.3}, {"order": "spins opposed in all of the Co5–Co6 pairs at 3.51 Å, 2/3 of the Co2–Co2 pairs at 5.71 Å, 1/3 of the Co2–Co5 pairs at 6.69 Å and 2/3 of the Co2–Co6 pairs at 9.88 Å", "energy_meV_per_magnetic_atom": -5.3}, {"order": "spins opposed in all of the Co5–Co6 pairs at 3.51 Å, 2/3 of the Co2–Co2 pairs at 5.71 Å, 2/3 of the Co2–Co5 pairs at 6.69 Å and 1/3 of the Co2–Co6 pairs at 9.88 Å", "energy_meV_per_magnetic_atom": -4.6}, {"order": "parallel spins", "energy_meV_per_magnetic_atom": 0}]}, "structure": {"cell": {"a": 5.71, "c": 55.937}, "sites": [["Zn", "3a", 0, 0, 0], ["Zn", "3a", 0, 0, 0.0624], ["Zn", "3a", 0, 0, 0.25], ["Zn", "3a", 0, 0, 0.5001], ["Zn", "3a", 0, 0, 0.5625], ["Co", "3a", 0, 0, 0.1562], ["Co", "3a", 0, 0, 0.3125], ["Co", "3a", 0, 0, 0.4063], ["Co", "3a", 0, 0, 0.6562], ["Co", "3a", 0, 0, 0.7499], ["Co", "3a", 0, 0, 0.8126], ["Co", "3a", 0, 0, 0.9062], ["Co", "9b", 0.1667, 0.8333, 0.1146], ["Co", "9b", 0.1666, 0.8334, 0.3645], ["Co", "9b", 0.1666, 0.8334, 0.6145], ["Co", "9b", 0.1666, 0.8334, 0.8646], ["O", "3a", 0, 0, 0.0971], ["O", "3a", 0, 0, 0.2153], ["O", "3a", 0, 0, 0.3472], ["O", "3a", 0, 0, 0.4653], ["O", "3a", 0, 0, 0.5972], ["O", "3a", 0, 0, 0.7152], ["O", "3a", 0, 0, 0.8473], ["O", "3a", 0, 0, 0.9653], ["O", "9b", 0.1482, 0.8518, 0.1783], ["O", "9b", 0.1481, 0.8519, 0.4282], ["O", "9b", 0.1482, 0.8518, 0.6782], ["O", "9b", 0.1482, 0.8518, 0.9282], ["O", "9b", 0.1853, 0.8147, 0.3009], ["O", "9b", 0.1853, 0.8147, 0.8009], ["O", "9b", 0.1851, 0.8149, 0.0509], ["O", "9b", 0.1852, 0.8148, 0.5509]], "relaxed_in": "r²SCAN+U (U = 2.3 eV on Co)", "starting_structure": "a calculated one from the Materials Project"}, "ground_state": {"method": "r²SCAN+U", "program": "dft", "energy_above_hull_meV_per_atom": 0}, "notes_on_the_results": {"notes": ["By their coarse meshes of k-points, the list's energies can be several meV off.", "Spins are opposed in all of the Co5–Co6 pairs at 3.51 Å.", "This is the lowest state found from 23 collinear starts. The list's distances and energies, per magnetic atom, are from rougher runs with fewer k-points, on the structure relaxed from parallel spins. With the full k-points, and relaxed only where that promised a gain, this state lies 5.4 meV per magnetic atom below parallel spins. Relaxing this order promised next to no gain, so its structure is the one to which the parallel start relaxed. The list leaves out further states, from −4.6 up. The atoms that count as magnetic here are 16% of the Co.", "The electrons with a U may settle in several states, and this is the lowest that a search found in this cell. A run that starts from free atoms' orbitals, with high parallel spins, ends instead in a metal with moments of 3.0 μB. That lies 340 meV per atom above the lowest state that a search of the orbitals finds, with both on a starting guess that a learned potential had relaxed and DFT hadn't."]}}